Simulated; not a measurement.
{"formula": "BaSrSnSe4", "space_group": "Ama2", "property": "infrared spectrum", "method": {"name": "r²SCAN+rVV10, from the harmonic vibrations at Γ and the Born charges, with the response to a field in r²SCAN", "program": "dft", "known_error": "In our tests of r²SCAN on 200 measured infrared and Raman lines of 41 crystals, half of the frequencies were within 1.6% and nine in ten within 7%, soft ones worst, but no intensity was compared with a measurement."}, "notes": ["By symmetry, the optical modes are 8A2, seen in Raman spectra alone; and 11A1 + 8B1 + 12B2, seen in both Raman and infrared spectra.", "Only a few kinds of bond are examined in naming a mode's motion, so it may also stretch others.", "The lines are at their harmonic, transverse frequencies, and a negative one is imaginary. Stability away from Γ wasn't calculated. Intensities are areas, averaged over directions and for a mole of the formula as it's written. A relative one has the largest as 100, and is null where symmetry forbids the line. Brackets give the direction of the field that is absorbed. Only the main shares of the kinetic energy are given.", "The values leave out spin–orbit coupling.", "The remaining notes are on the crystal's structure and ground state.", "The gap in r²SCAN+rVV10 is typically 20 to 30% too narrow, by our tests.", "With spin–orbit coupling a gap in r²SCAN+rVV10 is usually too narrow, so it needn't be nearer the real one than the gap without."], "caution": "Some of these results are doubtful; see the notes after them.", "structure": {"cell": {"a": 10.942, "b": 10.936, "c": 7.542}, "sites": [["Ba", "4a", 0, 0, 0], ["Sr", "4b", 0.25, 0.1944, 0.4575], ["Sn", "4b", 0.25, 0.2788, 0.9792], ["Se", "4b", 0.25, 0.0758, 0.8113], ["Se", "4b", 0.25, 0.4396, 0.7395], ["Se", "8c", 0.0605, 0.2785, 0.1739]], "relaxed_in": "r²SCAN+rVV10", "starting_structure": "a calculated one, made by putting other elements into a structure from the Materials Project or the Crystallography Open Database and relaxing it with the learned potential PET-OMat"}, "values": {"infrared_active_lines": 31, "strongest_line_cm-1": null, "as_calculated_for_the_unstable_structure": {"strongest_line_cm-1": 177, "its_intensity_km_per_mol": 215, "total_intensity_km_per_mol": 1174, "highest_polar_longitudinal_frequency_cm-1": 256, "lines": [{"frequency_cm-1": -25, "symmetry": "A2", "relative_intensity": null, "raman_active": true, "kinetic_energy": "Sr 52%, Se 42%"}, {"frequency_cm-1": 43, "symmetry": "B1 (∥ a)", "relative_intensity": 7, "raman_active": true, "kinetic_energy": "Sr 38%, Se 36%, Ba 21%"}, {"frequency_cm-1": 43, "symmetry": "A2", "relative_intensity": null, "raman_active": true, "kinetic_energy": "Ba 68%, Se 29%"}, {"frequency_cm-1": 47, "symmetry": "A1 (∥ c)", "relative_intensity": 0, "raman_active": true, "kinetic_energy": "Se 60%, Sn 30%", "motion": "shifts SnSe₄ groups"}, {"frequency_cm-1": 50, "symmetry": "B2 (∥ b)", "relative_intensity": 0, "raman_active": true, "kinetic_energy": "Se 54%, Sn 28%, Sr 18%", "motion": "shifts SnSe₄ groups"}, {"frequency_cm-1": 64, "symmetry": "A1 (∥ c)", "relative_intensity": 5, "raman_active": true, "kinetic_energy": "Sr 62%, Se 26%"}, {"frequency_cm-1": 65, "symmetry": "B2 (∥ b)", "relative_intensity": 11, "raman_active": true, "kinetic_energy": "Sr 59%, Se 30%"}, {"frequency_cm-1": 66, "symmetry": "A2", "relative_intensity": null, "raman_active": true, "kinetic_energy": "Se 49%, Sn 48%", "motion": "shifts SnSe₄ groups"}, {"frequency_cm-1": 66, "symmetry": "B1 (∥ a)", "relative_intensity": 0, "raman_active": true, "kinetic_energy": "Ba 47%, Se 37%, Sr 16%"}, {"frequency_cm-1": 72, "symmetry": "A1 (∥ c)", "relative_intensity": 8, "raman_active": true, "kinetic_energy": "Ba 57%, Se 33%"}, {"frequency_cm-1": 77, "symmetry": "B2 (∥ b)", "relative_intensity": 20, "raman_active": true, "kinetic_energy": "Ba 46%, Se 38%"}, {"frequency_cm-1": 82, "symmetry": "B1 (∥ a)", "relative_intensity": 5, "raman_active": true, "kinetic_energy": "Ba 35%, Se 34%, Sn 26%"}, {"frequency_cm-1": 96, "symmetry": "B1 (∥ a)", "relative_intensity": 2, "raman_active": true, "kinetic_energy": "Se 83%", "motion": "turns SnSe₄ groups"}, {"frequency_cm-1": 97, "symmetry": "A1 (∥ c)", "relative_intensity": 6, "raman_active": true, "kinetic_energy": "Se 66%, Sr 32%"}, {"frequency_cm-1": 97, "symmetry": "B2 (∥ b)", "relative_intensity": 6, "raman_active": true, "kinetic_energy": "Ba 36%, Se 34%, Sr 19%"}, {"frequency_cm-1": 101, "symmetry": "A2", "relative_intensity": null, "raman_active": true, "kinetic_energy": "Se 93%"}, {"frequency_cm-1": 105, "symmetry": "A2", "relative_intensity": null, "raman_active": true, "kinetic_energy": "Se 71%, Sr 19%", "motion": "turns SnSe₄ groups"}, {"frequency_cm-1": 107, "symmetry": "B2 (∥ b)", "relative_intensity": 22, "raman_active": true, "kinetic_energy": "Se 73%", "motion": "bends SnSe₄ groups"}, {"frequency_cm-1": 110, "symmetry": "B2 (∥ b)", "relative_intensity": 10, "raman_active": true, "kinetic_energy": "Se 52%, Ba 39%"}, {"frequency_cm-1": 111, "symmetry": "A1 (∥ c)", "relative_intensity": 0, "raman_active": true, "kinetic_energy": "Se 57%, Sn 32%", "motion": "bends SnSe₄ groups"}, {"frequency_cm-1": 114, "symmetry": "B1 (∥ a)", "relative_intensity": 20, "raman_active": true, "kinetic_energy": "Se 82%", "motion": "bends SnSe₄ groups"}, {"frequency_cm-1": 115, "symmetry": "A1 (∥ c)", "relative_intensity": 3, "raman_active": true, "kinetic_energy": "Se 62%, Sr 20%", "motion": "bends SnSe₄ groups"}, {"frequency_cm-1": 118, "symmetry": "B1 (∥ a)", "relative_intensity": 3, "raman_active": true, "kinetic_energy": "Se 64%, Ba 24%"}, {"frequency_cm-1": 119, "symmetry": "B2 (∥ b)", "relative_intensity": 12, "raman_active": true, "kinetic_energy": "Se 59%, Sr 16%", "motion": "bends SnSe₄ groups"}, {"frequency_cm-1": 126, "symmetry": "A1 (∥ c)", "relative_intensity": 37, "raman_active": true, "kinetic_energy": "Se 80%", "motion": "bends SnSe₄ groups"}, {"frequency_cm-1": 128, "symmetry": "A2", "relative_intensity": null, "raman_active": true, "kinetic_energy": "Se 71%, Sr 15%"}, {"frequency_cm-1": 136, "symmetry": "B2 (∥ b)", "relative_intensity": 13, "raman_active": true, "kinetic_energy": "Se 51%, Ba 24%, Sr 22%"}, {"frequency_cm-1": 138, "symmetry": "A2", "relative_intensity": null, "raman_active": true, "kinetic_energy": "Se 92%", "motion": "bends SnSe₄ groups"}, {"frequency_cm-1": 152, "symmetry": "B1 (∥ a)", "relative_intensity": 76, "raman_active": true, "kinetic_energy": "Se 58%, Ba 39%"}, {"frequency_cm-1": 177, "symmetry": "A1 (∥ c)", "relative_intensity": 100, "raman_active": true, "kinetic_energy": "Se 59%, Sr 39%"}, {"frequency_cm-1": 180, "symmetry": "B2 (∥ b)", "relative_intensity": 18, "raman_active": true, "kinetic_energy": "Se 57%, Sr 36%"}, {"frequency_cm-1": 192, "symmetry": "A1 (∥ c)", "relative_intensity": 0, "raman_active": true, "kinetic_energy": "Se 98%", "motion": "stretches Sn–Se symmetrically"}, {"frequency_cm-1": 194, "symmetry": "B2 (∥ b)", "relative_intensity": 0, "raman_active": true, "kinetic_energy": "Se 96%", "motion": "stretches Sn–Se symmetrically"}, {"frequency_cm-1": 219, "symmetry": "A1 (∥ c)", "relative_intensity": 10, "raman_active": true, "kinetic_energy": "Se 57%, Sn 43%", "motion": "stretches Sn–Se antisymmetrically"}, {"frequency_cm-1": 222, "symmetry": "B2 (∥ b)", "relative_intensity": 43, "raman_active": true, "kinetic_energy": "Se 58%, Sn 40%", "motion": "stretches Sn–Se antisymmetrically"}, {"frequency_cm-1": 230, "symmetry": "B1 (∥ a)", "relative_intensity": 60, "raman_active": true, "kinetic_energy": "Se 57%, Sn 42%", "motion": "stretches Sn–Se antisymmetrically"}, {"frequency_cm-1": 242, "symmetry": "A2", "relative_intensity": null, "raman_active": true, "kinetic_energy": "Se 53%, Sn 45%", "motion": "stretches Sn–Se antisymmetrically"}, {"frequency_cm-1": 246, "symmetry": "A1 (∥ c)", "relative_intensity": 37, "raman_active": true, "kinetic_energy": "Se 55%, Sn 45%", "motion": "stretches Sn–Se antisymmetrically"}, {"frequency_cm-1": 247, "symmetry": "B2 (∥ b)", "relative_intensity": 11, "raman_active": true, "kinetic_energy": "Se 52%, Sn 47%", "motion": "stretches Sn–Se antisymmetrically"}]}}, "ground_state": {"method": "r²SCAN+rVV10", "program": "dft", "energy_above_hull_meV_per_atom": 20, "magnetic_order": "none"}, "notes_on_the_results": {"notes": ["No line or strength counts as a value, since the structure is unstable.", "The Born charges, as means over directions and each element's atoms, are 2.62 for Ba, 2.52 for Sr, 2.85 for Sn and −2.00 for Se. A line's dipole needn't follow from the mean Born charges, since their principal values run from 2.17 to 3.16 for Sr and from −2.46 to −1.54 for Se.", "An imaginary frequency means that in r²SCAN+rVV10 the crystal would distort along that vibration. Moving the atoms along the vibration at 25i cm⁻¹ would lower the space group to C2."]}, "run_times": {"this_property": ["r²SCAN+rVV10 finite-difference Γ-point phonons with their ground state (14 atoms, 32 k-points): 2.1 min on 16 vCPUs (AMD EPYC).", "r²SCAN DFPT permittivity and Born charges with their ground state (14 atoms, 32 k-points, further k-points of its own for the field's response): 27 s on 16 vCPUs (AMD EPYC).", "Together these used 41 vCPU-minutes."]}}